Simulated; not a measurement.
{"formula": "Cr4Mn2Zn3N3", "space_group": "C2/c", "property": "orbital make-up of the electronic states", "method": {"name": "r²SCAN, with Löwdin's projections of the states", "program": "our DFT code", "known_error": "In our tests on 61 crystals, our DFT code and VASP agreed within 0.05 eV on a centre and 1 point on a share nine times in ten, but another choice of orbitals often changes a share by 10 to 60% of itself, and typically moves a centre by 0.1 eV, or by 0.3 for an early metal's d and 0.7 for a metal's p."}, "notes": ["Our DFT code projects the states on free atoms' orbitals, made orthogonal by Löwdin's method, and our own script averages over energy, so counts and shares are approximate.", "A shell's centre is the mean energy of the middle 80% of its filled states, over all its element's atoms, and its marks are the means around their 10% and 90% points. Its count includes its share of the bonds, so a formally empty shell has one too.", "What a shell has below the lowest energy that is counted, as in the 2s bands of N, O and F, is left out, so its count can be short.", "In our tests against measurement (in arXiv:1505.05245 and arXiv:2007.11150), r²SCAN put the d states of Zn and Cd 1.6 to 3.2 eV too high.", "Energies are from the Fermi level, and states are counted down to −12 eV, or −17 for Zn 3d. A shell may have gaps between its marks, so its centre is a mean and needn't be a level. Weight in a distant band can pull a mark far out, and the centre too.", "Densities of states are of both spins, and are converged to about 5%, except beside narrow peaks and in dips. Those at the Fermi level are averaged over about 0.1 eV, so beside a steep edge they take in its tail.", "The rest of the states lies in shells that aren't named, such as most elements' outer s, or in no orbital, as between the atoms. Most metals' empty p shells aren't projected on, so their neighbours' counts and shares take in part of that weight.", "The remaining notes are on the crystal's structure and ground state.", "r²SCAN can give a metal moments that are too large, or that the real one lacks, and can choose the wrong order."], "structure": {"cell": {"a": 8.528, "b": 4.964, "c": 13.469, "beta": 102.2}, "sites": [["Cr", "8f", 0.1109, 0.0843, 0.0841], ["Cr", "8f", 0.223, 0.0831, 0.4159], ["Mn", "8f", 0.0513, 0.4175, 0.9067], ["Zn", "4e", 0, 0.9258, 0.25], ["Zn", "8f", 0.1704, 0.4125, 0.2506], ["N", "4c", 0.25, 0.25, 0], ["N", "8f", 0.0832, 0.2501, 0.5001]], "relaxed_in": "r²SCAN", "starting_structure": "a calculated one from the Open Quantum Materials Database"}, "values": {"filled_shells": {"Cr 3d": {"electrons_per_atom": 4.9, "centre_eV": -2.67, "lower_mark_eV": -6.5, "upper_mark_eV": -0.9}, "Mn 3d": {"electrons_per_atom": 5.5, "centre_eV": -3.23, "lower_mark_eV": -6.2, "upper_mark_eV": -1.3}, "Zn 3d": {"electrons_per_atom": 10.0, "centre_eV": -7.42, "lower_mark_eV": -7.8, "upper_mark_eV": -7.0}, "N 2p": {"electrons_per_atom": 4.3, "centre_eV": -5.99, "lower_mark_eV": -7.8, "upper_mark_eV": -2.6}}, "states_at_the_fermi_level_per_eV_per_atom": 0.29, "mean_states_per_eV_per_atom_in_ranges_from_the_fermi_level": {"−1.5 to 0 eV": 0.47, "−0.3 to 0 eV": 0.37, "0 to 0.3 eV": 0.36, "0 to 1.5 eV": 0.5}, "shares_at_the_fermi_level_percent": {"Cr 3d": 58, "Mn 3d": 15, "N 2p": 5, "Zn 3d": 1, "the rest": 22}, "states_at_the_fermi_level_per_eV_per_atom_of_its_element": {"Cr 3d": 0.51, "Mn 3d": 0.26, "Zn 3d": 0.008, "N 2p": 0.054}}, "ground_state": {"method": "r²SCAN", "program": "our DFT code", "energy_above_hull_meV_per_atom": 67, "magnetic_order": "antiferromagnetic"}, "notes_on_the_results": {"notes": ["Within 1.5 eV of the Fermi level the density of states, per eV and atom and averaged over about 0.1 eV, is highest (0.85) at −1.00 eV. It stays above half of that from −2.78 to −0.83 eV, which reaches beyond those 1.5 eV. Within 1.5 eV of the Fermi level it is lowest (0.11) at −0.50 eV."]}, "run_times": {"this_property": ["Our DFT code, r²SCAN single point with density of states (24 atoms, 192 k-points, 1,280-point k-mesh for the density of states, spin-polarised): 18 min on 16 vCPUs (Intel Xeon)."]}}